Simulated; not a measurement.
{"formula": "Al3Si2O7(OH)3", "space_group": "P-1", "property": "electric field gradients and quadrupole couplings", "method": {"name": "r²SCAN", "program": "dft", "known_error": "In our tests on 74 crystals, 83 quadrupole couplings of various elements lay typically 10% from the measured ones, and within 25% four times in five, though small ones can be far off."}, "notes": ["The gradients are for atoms at rest. Vzz is the tensor's principal value of largest size. A coupling is the size of eQVzz/h, for the isotope's tabulated quadrupole moment Q (Stone, IAEA, INDC(NDS)-0833, 2021). A site's number counts its element's sites in the structure's order.", "Our tests had no ²H. Where water or a CH₃, NH₃ or NH₄ group turns, a measured coupling is an average, and can be far smaller.", "The remaining notes are on the crystal's structure and ground state.", "The gap in r²SCAN is typically 20 to 30% too narrow, by our tests."], "caution": "Some of these results are doubtful; see the notes after them.", "values": {"sites": {"Al1": {"Vzz_1e21_V_per_m2": 1.55, "asymmetry": 0.46, "Vzz_axis": "at 88° to its shortest bond (to O)", "isotope": "27Al", "quadrupole_coupling_size_MHz": 5.48, "highest_NQR_line_MHz": 1.58}, "Al2": {"Vzz_1e21_V_per_m2": -2.81, "asymmetry": 0.69, "Vzz_axis": "towards a neighbouring O", "isotope": "27Al", "quadrupole_coupling_size_MHz": 9.97, "highest_NQR_line_MHz": 2.78}, "Al3": {"Vzz_1e21_V_per_m2": 1.44, "asymmetry": 0.78, "Vzz_axis": "at 89° to its shortest bond (to O)", "isotope": "27Al", "quadrupole_coupling_size_MHz": 5.09, "highest_NQR_line_MHz": 1.4}, "H1": {"Vzz_1e21_V_per_m2": 3.93, "asymmetry": 0.07, "isotope": "2H", "quadrupole_coupling_size_MHz": 0.271, "highest_NQR_line_MHz": 0.208}, "H2": {"Vzz_1e21_V_per_m2": 2.85, "asymmetry": 0.1, "isotope": "2H", "quadrupole_coupling_size_MHz": 0.197, "highest_NQR_line_MHz": 0.153}, "H3": {"Vzz_1e21_V_per_m2": 3.46, "asymmetry": 0.06, "isotope": "2H", "quadrupole_coupling_size_MHz": 0.239, "highest_NQR_line_MHz": 0.183}, "Si1": {"Vzz_1e21_V_per_m2": 1.47, "asymmetry": 0.73}, "Si2": {"Vzz_1e21_V_per_m2": 0.62, "asymmetry": 0.84}, "O1": {"Vzz_1e21_V_per_m2": 9.72, "asymmetry": 0.98, "isotope": "17O", "quadrupole_coupling_size_MHz": 6.02, "highest_NQR_line_MHz": 1.6}, "O2": {"Vzz_1e21_V_per_m2": -6.43, "asymmetry": 0.93, "isotope": "17O", "quadrupole_coupling_size_MHz": 3.98, "highest_NQR_line_MHz": 1.07}, "O3": {"Vzz_1e21_V_per_m2": 11.0, "asymmetry": 0.79, "isotope": "17O", "quadrupole_coupling_size_MHz": 6.78, "highest_NQR_line_MHz": 1.86}, "O4": {"Vzz_1e21_V_per_m2": 7.2, "asymmetry": 0.71, "isotope": "17O", "quadrupole_coupling_size_MHz": 4.46, "highest_NQR_line_MHz": 1.24}, "O5": {"Vzz_1e21_V_per_m2": 6.7, "asymmetry": 0.93, "isotope": "17O", "quadrupole_coupling_size_MHz": 4.15, "highest_NQR_line_MHz": 1.11}, "O6": {"Vzz_1e21_V_per_m2": 6.4, "asymmetry": 0.95, "isotope": "17O", "quadrupole_coupling_size_MHz": 3.96, "highest_NQR_line_MHz": 1.06}, "O7": {"Vzz_1e21_V_per_m2": 6.99, "asymmetry": 0.77, "isotope": "17O", "quadrupole_coupling_size_MHz": 4.32, "highest_NQR_line_MHz": 1.19}, "O8": {"Vzz_1e21_V_per_m2": 10.5, "asymmetry": 0.83, "isotope": "17O", "quadrupole_coupling_size_MHz": 6.51, "highest_NQR_line_MHz": 1.77}, "O9": {"Vzz_1e21_V_per_m2": -6.31, "asymmetry": 0.95, "isotope": "17O", "quadrupole_coupling_size_MHz": 3.91, "highest_NQR_line_MHz": 1.04}, "O10": {"Vzz_1e21_V_per_m2": 5.39, "asymmetry": 0.76, "isotope": "17O", "quadrupole_coupling_size_MHz": 3.33, "highest_NQR_line_MHz": 0.917}}}, "structure": {"cell": {"a": 6.096, "b": 7.276, "c": 7.722, "alpha": 64.41, "beta": 88.66, "gamma": 87.02}, "sites": [["Al", "2i", 0.1472, 0.1512, 0.3963], ["Al", "2i", 0.2849, 0.2526, 0.0082], ["Al", "2i", 0.3519, 0.3489, 0.6059], ["H", "2i", 0.1108, 0.5017, 0.1292], ["H", "2i", 0.1979, 0.7668, 0.0127], ["H", "2i", 0.3804, 0.996, 0.8688], ["Si", "2i", 0.1413, 0.7781, 0.2944], ["Si", "2i", 0.3655, 0.7258, 0.7102], ["O", "2i", 0.0697, 0.756, 0.0983], ["O", "2i", 0.0716, 0.282, 0.5636], ["O", "2i", 0.1387, 0.3609, 0.153], ["O", "2i", 0.1587, 0.888, 0.6035], ["O", "2i", 0.2115, 0.011, 0.232], ["O", "2i", 0.2968, 0.4902, 0.772], ["O", "2i", 0.3418, 0.6105, 0.3976], ["O", "2i", 0.3601, 0.1381, 0.8473], ["O", "2i", 0.4265, 0.2174, 0.4404], ["O", "2i", 0.4336, 0.7526, 0.8999]], "relaxed_in": "r²SCAN", "starting_structure": "a measured one from the Crystallography Open Database"}, "ground_state": {"method": "r²SCAN", "program": "dft", "energy_above_hull_meV_per_atom": 11, "magnetic_order": "none"}, "notes_on_the_results": {"notes": ["By Löwdin's projections, Al1's p orbital along the axis of Vzz holds 0.39 electrons, and the two across it 0.41 each on average; Al2's p orbital along the axis of Vzz holds 0.41 electrons, and the two across it 0.40 each on average; Al3's p orbital along the axis of Vzz holds 0.39 electrons, and the two across it 0.41 each on average. These counts move charge from anions to cations, so they compare only between sites with like neighbours, and to about 0.03 electron. In our tests an imbalance of under 0.2 electron followed the gradient poorly.", "Where the asymmetry is near 1, Vzz's sign and axis say little.", "The remaining notes are on the crystal's structure and ground state.", "The crystal's relaxation began in space group P1 with 36 atoms in the primitive cell, and ended within 0.03 Å of the higher symmetry of space group P-1."]}, "run_times": {"this_property": ["r²SCAN single point with electric field gradients (36 atoms, 120 k-points): 25 s on 16 vCPUs (AMD EPYC).", "r²SCAN single point (36 atoms, 120 k-points): 51 s on 16 vCPUs (Intel Xeon).", "Together these used 20 vCPU-minutes."]}}